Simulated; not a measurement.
{"material": "amorphous In₅₂Sn₂₈Zn₂₀ oxide", "family": "amorphous oxide semiconductors", "design": {"base": "In", "second": "Sn", "second_percent": 28, "third": "Zn", "third_percent": 20, "fourth": null, "fourth_percent": 0}, "nominal_atomic_percent": {"In": 20.47, "O": 60.63, "Sn": 11.02, "Zn": 7.87}, "method": "One cell of this glass, which learned potentials quenched from the melt and DFT then relaxed. One cell's values scatter about the glass's. Springs kept the hot anions from pairing. So fast a quench leaves more disorder than a real glass has, and the composition may really crystallise or unmix. VASP then calculated the cells in r²SCAN+rVV10 at one k-point, without spin. A cell counts as relaxed if no force is over 0.15 eV/Å. A learned potential proposes how the ions follow a strain or a field, and directions in which it slides are pinned. That can leave one cell's modulus a fifth too high. The moduli are Voigt's averages, an upper bound. Neighbours are counted within 1.32 times the cation's usual distance to its three nearest anions, and their means are over the cations. The mean bond length averages each kind of bond's median. The formation energy is from the elements' crystals and molecules, whose runs had their own cutoff and k-meshes, with no correction. The electrons' responses are plain r²SCAN's. ε∞ is from our DFT code, by perturbation theory on a 3×3×3 mesh, with the cells as VASP had relaxed them. The ions' part of κ is VASP's, with Born charges from a finite field at one k-point. The spectrum is VASP's, of independent electrons on a 3×3×3 mesh, with the empty bands raised by HSE06's shift. Tauc's line is fitted where α is 30,000 to 200,000 per cm, and no gap is given where it ends well below the cells' lowest transitions. The index is at 633 nm, from our DFT code's ε∞, with that spectrum's dispersion.", "check_against_measurements": {"summary": "Against measurements on dense films and bulk glasses of oxides and oxynitrides, this method's mean error, and its root-mean-square error in a change, were: density 1% low and 5% (45 cases); Young's modulus 18% low and 21% (29 cases); index 1% high and 3% (34 cases); dielectric constant κ 3% low and 37% (76 cases); Tauc gap 13% low and 23% (31 cases, and 1 with no value). Over amorphous materials of all sorts, they were 1% high and 2% for 50 bond lengths, and 1% high and 13% for 53 coordination numbers. No formation energy or thermal conductivity was compared. Those cases had ε∞ from VASP's finite field at one k-point, so the index and κ with our DFT code's ε∞ haven't been compared with measurements.", "properties": {"density": {"bar": "met", "least_change_taken_as_resolved": "12%"}, "Young's modulus": {"bar": "missed, with an error in a change of 21% (23% among films), against a bar of 11% and 64% for predicting no change", "least_change_taken_as_resolved": "26%"}, "refractive index": {"bar": "missed, with an error in a change of 4.1% among films, against a bar of 3.5% and 19% for predicting no change", "least_change_taken_as_resolved": "7%"}, "dielectric constant κ": {"bar": "missed, with an error in a change of 37% (45% among films), against a bar of 15% and 90% for predicting no change", "least_change_taken_as_resolved": "57%"}, "mean bond length": {"bar": "missed, with an error in a change of 2.7% among films, against a bar of 2% and 22% for predicting no change", "least_change_taken_as_resolved": "4%"}, "mean coordination number": {"bar": "missed, with an error in a change of 13% (15% among films), against a bar of 10% and 69% for predicting no change", "least_change_taken_as_resolved": "17%"}}}, "atoms_in_the_cell": {"In": 20, "O": 60, "Sn": 11, "Zn": 8}, "density_g_per_cm3": 6.465, "youngs_modulus_gpa": 121.21, "mean_coordination": 5.333, "mean_bond_length_angstrom": 2.092, "formation_energy_ev_per_atom": -1.753, "static_dielectric_constant": 12.743, "refractive_index": 2.139, "bulk_modulus_gpa": 119.292, "shear_modulus_gpa": 45.545, "electronic_dielectric_constant": 4.306, "hse06_gap_between_levels_at_gamma_ev": 2.203, "failures": [], "structure_from_the_learned_potential": {"cubic_cell_side_angstrom": 10.948, "positions_angstrom": {"In": [[3.089, 7.997, 4.683], [8.819, 3.684, 10.829], [9.039, 10.489, 2.8], [0.959, 4.873, 0.716], [0.75, 2.668, 9.212], [1.112, 10.617, 8.428], [2.19, 2.482, 6.339], [4.043, 3.011, 3.419], [8.298, 6.973, 1.09], [1.97, 5.385, 4.005], [10.536, 8.099, 6.222], [0.19, 2.512, 2.794], [3.675, 4.349, 8.69], [9.676, 5.299, 7.758], [9.34, 5.309, 4.396], [4.536, 0.731, 8.267], [0.643, 7.822, 10.011], [7.713, 10.887, 5.949], [6.799, 3.038, 8.022], [4.009, 10.562, 2.37]], "O": [[3.98, 9.028, 0.949], [0.826, 1.847, 4.783], [2.186, 8.844, 8.946], [9.055, 6.592, 6.04], [0.289, 1.668, 7.395], [2.456, 10.078, 4.179], [7.221, 2.93, 1.213], [2.593, 0.832, 1.401], [0.074, 6.876, 8.068], [2.334, 3.578, 10.404], [10.496, 3.363, 1.03], [10.51, 6.586, 0.615], [3.81, 8.89, 6.441], [4.783, 2.831, 7.588], [4.408, 1.051, 3.903], [5.945, 7.302, 7.747], [9.32, 3.093, 3.905], [0.641, 9.853, 6.524], [4.9, 9.768, 9.153], [7.657, 7.773, 9.992], [10.801, 8.86, 4.122], [7.848, 5.486, 2.879], [8.421, 9.106, 6.84], [3.368, 6.284, 7.998], [7.919, 2.24, 9.614], [5.802, 10.839, 1.201], [10.342, 4.243, 9.453], [2.94, 3.776, 4.969], [5.435, 4.544, 9.711], [0.933, 8.99, 0.884], [10.269, 9.408, 9.298], [1.808, 3.901, 2.476], [0.258, 0.82, 10.188], [1.838, 3.999, 7.728], [5.226, 1.645, 10.079], [4.466, 2.962, 1.415], [0.072, 0.378, 2.676], [6.559, 8.096, 1.551], [4.013, 6.168, 4.381], [1.437, 6.844, 5.524], [7.422, 10.397, 10.003], [4.916, 7.316, 10.224], [5.918, 3.882, 3.922], [4.735, 9.259, 3.901], [7.549, 5.341, 0.03], [9.635, 0.398, 5.053], [3.014, 0.635, 6.683], [5.756, 0.118, 6.6], [8.74, 0.65, 1.069], [2.656, 1.179, 9.241], [6.709, 7.331, 4.544], [10.921, 5.952, 3.257], [2.246, 7.223, 2.653], [7.367, 10.432, 3.944], [4.903, 5.755, 1.764], [7.649, 4.973, 8.08], [8.049, 1.998, 6.608], [9.278, 8.545, 2.028], [10.304, 4.205, 6.083], [2.179, 6.359, 10.821]], "Sn": [[6.542, 6.206, 9.333], [9.909, 2.255, 5.86], [4.044, 8.137, 8.311], [0.63, 10.685, 4.666], [0.202, 7.801, 2.343], [5.831, 5.856, 3.597], [5.902, 9.161, 10.878], [3.615, 7.113, 1.012], [4.223, 10.629, 5.378], [3.44, 1.97, 0.039], [6.957, 1.169, 0.165]], "Zn": [[5.76, 4.265, 0.704], [7.571, 3.336, 3.045], [6.541, 8.844, 3.319], [0.972, 10.877, 0.888], [9.53, 10.764, 10.482], [1.665, 5.981, 7.239], [8.377, 9.08, 8.759], [7.247, 7.536, 6.35]]}}, "structure_relaxed_by_dft": {"cubic_cell_side_angstrom": 10.931, "positions_angstrom": {"In": [[3.085, 7.988, 4.666], [8.808, 3.677, 10.827], [9.03, 10.487, 2.799], [0.961, 4.867, 0.724], [0.732, 2.671, 9.21], [1.105, 10.605, 8.411], [2.203, 2.475, 6.343], [4.028, 3.02, 3.417], [8.291, 6.961, 1.084], [1.955, 5.375, 4.008], [10.523, 8.083, 6.207], [0.2, 2.498, 2.788], [3.656, 4.346, 8.688], [9.651, 5.295, 7.747], [9.316, 5.296, 4.386], [4.527, 0.722, 8.257], [0.641, 7.807, 9.988], [7.711, 10.878, 5.945], [6.775, 3.03, 8.015], [4.0, 10.555, 2.362]], "O": [[3.963, 9.021, 0.941], [0.835, 1.848, 4.78], [2.188, 8.837, 8.933], [9.038, 6.577, 6.027], [0.282, 1.661, 7.392], [2.455, 10.064, 4.163], [7.21, 2.919, 1.214], [2.577, 0.848, 1.41], [0.067, 6.87, 8.058], [2.325, 3.58, 10.399], [10.495, 3.343, 1.024], [10.487, 6.569, 0.612], [3.818, 8.876, 6.423], [4.753, 2.825, 7.576], [4.395, 1.061, 3.899], [5.941, 7.296, 7.735], [9.309, 3.082, 3.901], [0.637, 9.84, 6.515], [4.9, 9.75, 9.137], [7.649, 7.761, 9.972], [10.791, 8.842, 4.119], [7.836, 5.472, 2.859], [8.423, 9.095, 6.819], [3.363, 6.271, 7.982], [7.908, 2.238, 9.599], [5.796, 10.819, 1.201], [10.312, 4.246, 9.44], [2.927, 3.778, 4.974], [5.426, 4.528, 9.691], [0.929, 8.966, 0.876], [10.262, 9.397, 9.28], [1.812, 3.894, 2.475], [0.255, 0.825, 10.176], [1.82, 3.993, 7.727], [5.222, 1.635, 10.067], [4.461, 2.961, 1.418], [0.081, 0.368, 2.672], [6.544, 8.072, 1.542], [4.009, 6.157, 4.366], [1.432, 6.84, 5.517], [7.419, 10.379, 9.988], [4.907, 7.295, 10.207], [5.909, 3.874, 3.929], [4.733, 9.243, 3.885], [7.533, 5.331, 0.026], [9.621, 0.397, 5.048], [3.004, 0.617, 6.672], [5.757, 0.126, 6.591], [8.733, 0.66, 1.072], [2.653, 1.177, 9.231], [6.715, 7.313, 4.533], [10.898, 5.941, 3.253], [2.24, 7.205, 2.638], [7.355, 10.427, 3.943], [4.893, 5.749, 1.756], [7.625, 4.965, 8.054], [8.046, 2.003, 6.614], [9.254, 8.539, 2.033], [10.297, 4.206, 6.074], [2.175, 6.346, 10.791]], "Sn": [[6.53, 6.192, 9.318], [9.904, 2.255, 5.853], [4.035, 8.123, 8.288], [0.635, 10.671, 4.661], [0.198, 7.79, 2.341], [5.824, 5.846, 3.585], [5.895, 9.144, 10.857], [3.605, 7.104, 1.003], [4.228, 10.615, 5.365], [3.435, 1.974, 0.041], [6.952, 1.166, 0.169]], "Zn": [[5.756, 4.262, 0.703], [7.557, 3.323, 3.046], [6.545, 8.83, 3.31], [0.971, 10.855, 0.877], [9.51, 10.754, 10.459], [1.652, 5.959, 7.226], [8.372, 9.065, 8.736], [7.24, 7.522, 6.34]]}}, "run_times": ["r²SCAN response to a field in our DFT code, 4 runs (97 to 99 atoms): 27 to 30 s each on one H100."]}